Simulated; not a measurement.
{"formula": "Sr2ScTaS6", "space_group": "P2_1/c", "property": "elastic stiffness", "method": {"name": "r²SCAN, from the stresses under strains of about 1% with the atoms relaxed, at 0 K", "program": "dft", "known_error": "In our tests of r²SCAN on semiconductors and insulators without moments, the bulk modulus was typically 6% from the measured one (167 crystals), and the shear modulus 4%, mostly too high (57)."}, "notes": ["The constants are the independent ones, in Voigt's notation, with x along a and y in the plane of a and b.", "The first three moduli are a polycrystal's, as Hill's means of Reuss's and Voigt's bounds, and they give the sound speeds and the Debye temperature. The hydrostatic bulk modulus is a single crystal's, in the limit of zero pressure. The minimum conductivity is Cahill's estimate of what vibrations alone would carry in the same solid fully disordered, at high temperature, and isn't the crystal's.", "An elastically stable crystal can still have unstable vibrations.", "The values leave out spin–orbit coupling.", "The remaining notes are on the crystal's structure and ground state.", "The gap in r²SCAN is typically 20 to 30% too narrow, by our tests.", "With spin–orbit coupling a gap in r²SCAN is usually too narrow, so it needn't be nearer the real one than the gap without."], "structure": {"cell": {"a": 6.684, "b": 7.028, "c": 11.73, "beta": 124.59}, "sites": [["Sr", "4e", 0.2734, 0.0776, 0.75], ["Sc", "2a", 0, 0, 0], ["Ta", "2d", 0.5, 0, 0.5], ["S", "4e", 0.1662, 0.0139, 0.2561], ["S", "4e", 0.2465, 0.6918, 0.0456], ["S", "4e", 0.3574, 0.2049, 0.0457]], "relaxed_in": "r²SCAN", "starting_structure": "a calculated one from the Alexandria database"}, "values": {"bulk_modulus_GPa": 75.7, "shear_modulus_GPa": 39.9, "young_modulus_GPa": 102, "poisson_ratio": 0.28, "elastically_stable": true, "elastic_constants_GPa": {"C11": 105, "C12": 61.1, "C13": 44.8, "C22": 132, "C23": 44.2, "C33": 149, "C44": 46.4, "C55": 34.6, "C66": 44.8, "C15": -0.8, "C25": 0.0, "C35": -2.7, "C46": -0.5}, "density_g_per_cm3": 4.35, "hydrostatic_bulk_modulus_GPa": 75.2, "bulk_modulus_bounds_GPa": [75.2, 76.2], "shear_modulus_bounds_GPa": [38.9, 40.9], "universal_anisotropy_index": 0.27, "bulk_over_shear_modulus": 1.9, "young_moduli_along_x_y_z_GPa": [72.1, 93.9, 126], "linear_compressibilities_along_x_y_z_per_TPa": [5.78, 3.58, 3.92], "longitudinal_sound_speed_km_per_s": 5.45, "transverse_sound_speed_km_per_s": 3.03, "mean_sound_speed_km_per_s": 3.37, "debye_temperature_K": 355, "minimum_lattice_thermal_conductivity_W_per_m_K": 0.8}, "ground_state": {"method": "r²SCAN", "program": "dft", "energy_above_hull_meV_per_atom": 33, "magnetic_order": "none"}, "run_times": {"this_property": ["r²SCAN relaxation in a fixed cell for the elastic constants, 9 runs (20 atoms, 48 k-points): from 12 s (3 steps) to 27 s (5 steps) on 16 vCPUs (AMD EPYC), summing to 2.8 min."]}}